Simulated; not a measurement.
{"series": "SiH2I2* → SiH2I* + I* on tetragonal MoSi₂(112)", "what_changes": "the layer that covers the face", "about": "These values are gathered from the members' own records, and the series may have further members that aren't given here. A pair of members is compared in the methods that have both. The methods disagree on it if two put it in opposite orders, each by more than any stated margin, and it's otherwise too close to tell if one is within that margin. Signs are counted likewise. A percentage is null where the mean size is within the margin. Agreement between methods doesn't show that they're right.", "quantities": [{"quantity": "the top above the free molecule, in eV", "methods_and_checks": ["Plane-wave PAW DFT. rev-vdW-DF2 made the structures and vibrations, from starts that learned potentials proposed, and r²SCAN+rVV10, optB88-vdW and RPBE are single points on those structures. optB88-vdW is close kin to rev-vdW-DF2, so their agreement shows little. RPBE has no dispersion, so it binds large fragments too weakly, to the slab and to each other. A star marks what is adsorbed. Energies are electronic, with no zero-point energy unless they say so. PET-MAD ran with D3 dispersion. A covered cell keeps its whole layer, and no barrier to getting through that is counted. Against 15 barriers of small molecules on Ru, Rh, Ir and NiAl, derived from measurements (three are those of functionals that match molecular beams, one of them RPBE), the mean absolute error was 0.41 eV (46% of the mean size) in rev-vdW-DF2, 0.50 (55%) in r²SCAN+rVV10, 0.35 (39%) in optB88-vdW and 0.16 (18%) in RPBE. On average rev-vdW-DF2 put the 7 from the gas 0.56 eV (77%) too low, the 5 splittings on the surface 0.29 eV (31%) too low and the 3 recombinations 0.28 eV (22%) too high. In rev-vdW-DF2, 29 differences between them of over 0.2 eV (0.87 on average) were 58% off, and 86% had the right sign. So rev-vdW-DF2 missed our pass mark (0.2 eV and 25%, with differences under 50% off and 85% right in sign). RPBE met it. Trends between faces are barely tested. No measured case had a halogen, a precursor or a large ligand, or was on Mo or a silicide. That check is of clean faces. Among spectators only two values were checked, water's binding among O on Ru and CO's barrier to burning among O on Rh (with 0.44 of a layer, against the measured 0.5), and the mean absolute error was 0.18 eV (20% of the mean size) in rev-vdW-DF2, 0.33 (37%) in r²SCAN+rVV10, 0.18 (21%) in optB88-vdW and 0.27 (30%) in RPBE. These are too few for a pass."], "members": [{"member": "none", "rev-vdW-DF2": -0.46, "r²SCAN+rVV10": -0.43, "optB88-vdW": -0.48, "RPBE": 0.36}, {"member": "C6H6*, 3 in the cell, or 1.8 a nm² (C6H6 is benzene, C6H6)", "note": "Its own record lists doubts.", "rev-vdW-DF2": -0.37, "r²SCAN+rVV10": -0.27, "optB88-vdW": -0.48, "RPBE": 0.65}, {"member": "(CH3)3CN*, 4 in the cell, or 2.4 a nm²", "note": "Its own record lists doubts.", "rev-vdW-DF2": 0.05, "r²SCAN+rVV10": 0.01, "optB88-vdW": -0.05, "RPBE": 1.73}, {"member": "(Cp)*, 6 in the cell, or 3.6 a nm² (Cp is cyclopentadienyl, C5H5)", "note": "Its own record lists doubts. ", "rev-vdW-DF2": 0.66, "r²SCAN+rVV10": 0.62, "optB88-vdW": 0.55, "RPBE": 2.24}, {"member": "N(CH3)2*, 5 in the cell, or 4.0 a nm²", "note": "The reactants are still whole on both sides of this saddle, so it only changes how they're bound. Its own record lists doubts. ", "r²SCAN+rVV10": 1.02, "optB88-vdW": 0.85, "RPBE": 2.92}, {"member": "PF3*, 5 in the cell, or 4.0 a nm²", "note": "On the lowest proposed path DFT couldn't converge this step's saddle, so the barrier is only an estimate, which may be too high or too low. Its own record lists doubts. ", "r²SCAN+rVV10": -0.38, "optB88-vdW": -0.27, "RPBE": 1.15}, {"member": "I*, 7 in the cell, or 5.6 a nm²", "note": "Its own record lists doubts. ", "rev-vdW-DF2": 0.76, "r²SCAN+rVV10": 0.85, "optB88-vdW": 0.75, "RPBE": 2.7}, {"member": "Br*, 8 in the cell, or 6.5 a nm²", "note": "Its own record lists doubts. ", "rev-vdW-DF2": 1.66, "r²SCAN+rVV10": 1.91, "optB88-vdW": 1.6, "RPBE": 3.54}, {"member": "CO*, 12 in the cell, or 9.7 a nm²", "note": "Its own record lists doubts. ", "r²SCAN+rVV10": 1.57, "optB88-vdW": 1.22, "RPBE": 2.87}, {"member": "O*, 15 in the cell, or 12.1 a nm²", "note": "Its own record lists doubts. ", "rev-vdW-DF2": 2.82, "r²SCAN+rVV10": 2.65, "optB88-vdW": 3.14, "RPBE": 3.85}, {"member": "F*, 18 in the cell, or 14.5 a nm²", "note": "On the lowest proposed path DFT couldn't converge this step's saddle, so the barrier is only an estimate, which may be too high or too low. Its own record lists doubts. ", "rev-vdW-DF2": 4.25, "r²SCAN+rVV10": 4.72, "optB88-vdW": 4.02, "RPBE": 5.84}, {"member": "Si*, 21 in the cell, or 16.9 a nm²", "note": "Its own record lists doubts. ", "rev-vdW-DF2": -0.49, "r²SCAN+rVV10": -0.44, "optB88-vdW": -0.54, "RPBE": 0.64}]}]}